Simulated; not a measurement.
{"film": "amorphous InGaZnO₄ (cooled at 270 K/ps)", "defect": "one H in an oxygen vacancy", "method": "Plane-wave PAW DFT in VASP 6.6.1, with the potentials In_d, Ga_d_GW, Zn, O and H, at 450 eV, in a periodic amorphous cell of about 72 metal atoms, made self-consistent at the one k-point (¼, ¼, ¼). Each run begins with a rough one in PBEsol, which in a charged cell gives a BRMIX warning, as it starts from neutral atoms. Every run is a single point at a structure that r²SCAN relaxed in our DFT code, in a cell that a learned potential had quenched. A defect's structure is a minimum from a search about one site. It needn't be the lowest there, nor its charge the stable one. The cell has one defect for about 100 O, and a uniform background cancels any charge. Its O are matched to the perfect film's by the least movement, which also names any vacant site, and a distance from the defect is from the nearest of that site and its H. r²SCAN and LAK are meta-GGAs, and HSE06 is a screened hybrid. A shift is a core electron's binding energy, as XPS sees it, less its element's mean in the perfect cell. An initial-state shift has no hole, and is that of the depth of r²SCAN's 1s level, for the metals too. A shift with the hole comes from the cost in total energy of taking an electron from one atom's O 1s, In 3d, Ga 2p or Zn 2p shell and out of the cell, while the valence electrons relax, without spin, and the atoms and the other core electrons are held. That cost less the 1s level's depth is set against its mean over eight O, or two atoms of that metal, drawn at random from the perfect cell, and the difference is added to the initial-state shift. A defect's cell is aligned with the perfect one on the levels of the half of the atoms that lie furthest from the defect. The atoms described are any hydroxyl's O, the nearest metal to any H on metal and, where electrons are trapped, the nearby metal or pair of metals whose spheres gain most s electrons in r²SCAN. Beside an H, those must also match the metals that hold the electrons in our DFT code. If that leaves no O or no metal, the most changed one is added, which is that within 4 Å whose 1s level the defect moves most, up or down. In, Ga and Zn count as bonded to O within 2.65, 2.35 and 2.5 Å, and to H within 2.45, 2.2 and 2.25, and H to O within 1.3.", "film's_making": "The film is modelled by 8 cubic, periodic and stoichiometric cells of 168 atoms, with no surface and no hydrogen of their own. A learned potential cooled each from a melt, at 270 K/ps from 1,900 to 700 K, at no pressure. r²SCAN relaxed the cells to zero pressure, though a cube keeps a shear stress of about 1 GPa, and aged them: it put a vacancy (neutral, and +2) or a proton at each O, or a hydride beside each metal atom, relaxed, undid that and relaxed again, and kept any form that was over 0.04 eV lower with no O–O or metal–metal bond. A wider search can still find lower ones. A sputtered or ALD film isn't made so, and its structure may differ.", "known_errors": "An initial-state shift can have the wrong sign beside a defect: in our first 450 or so defects, r²SCAN's hole added 0.4 to 1.0 eV at a hydroxyl, and took 0.3 to 1.0 eV from a metal with trapped electrons, 0.2 ± 0.1 from a hydride's metal and 0.1 ± 0.2 from an O beside a vacancy. Beside a charged defect that was alone, with no free carriers, the shifts would be roughly 0.2 eV higher for each positive charge and lower for each negative one, which can be 100% of them, and that isn't added. The few drawn atoms leave the zero of the shifts with a hole unsure by about 0.04 eV, or 8% of a shift of 0.5 eV. In five defects' cells, a cutoff of 600 eV or four k-points moved r²SCAN's shifts by at most 0.01 eV, or 2% of their mean size. Between gases, such shifts were within about 5% of those of PySCF with all electrons, though each metal had only two or three gases. No larger cell was tried, and no second code has repeated a film.", "lab_check": "Against hydroxyls' measured O 1s shifts in eight crystalline hydroxides and oxyhydroxides, r²SCAN's were 14% (0.16 eV) off on average, mostly too small, which passes our bar of 25%. LAK's and HSE06's were 12% off. In amorphous InGaZnO₄, ZnGa₂O₄ and ZnAl₂O₄, seven separations of O 1s from a metal's line, less the same in that metal's own oxide, were 92% (0.23 eV) off in r²SCAN, which misses that bar, though the sources themselves scatter by 0.1 to 0.3 eV. The shifts of metal–metal bonds in GaSe and InSe had the right sign and were 33% too small, but are too few for a test. No shift at a vacancy or a hydride was checked.", "series": "XPS shifts: single H atoms in oxygen vacancies in amorphous InGaZnO₄ (cooled at 270 K/ps)", "cell": {"name": "cell 3, site 167", "atoms_with_no_defect": "In24 Ga24 Zn24 O96", "side_Å": 13.01, "film's_density_g/cm³": 5.75}, "charge": "−1", "hydrogen_is": "H on metal", "metals_about_the_vacant_site_in_the_perfect_film": "In2Zn2", "atoms_within_4_Å_of_the_defect_or_described_below,_by_their_numbers_in_this_cell,_xyz_in_Å": "the vacant site: -0.16 0.17 0.24; H 167: 0.00 0.00 0.00; Zn 65: 1.53 0.56 0.57; In 7: -0.90 -1.77 0.54; Zn 67: -0.64 0.92 2.16; In 20: -1.10 0.64 -1.91; O 148: -2.32 -0.30 1.80; O 139: -2.33 -1.03 -0.93; O 112: -2.05 1.95 -0.59; O 155: 0.54 -0.37 -2.68; O 77: 2.75 -0.68 -0.39; O 122: 0.18 2.94 0.95; O 136: 0.47 -2.72 -1.00; O 157: 0.71 -2.49 1.66; O 162: 0.20 2.37 -1.98; Ga 26: -0.66 3.27 -0.66; In 5: 2.11 -1.51 -2.14; O 119: 2.68 2.17 -0.32; Ga 31: -3.56 -0.54 0.42; O 150: 2.93 0.36 1.99; Ga 34: 1.67 0.77 3.34; O 123: -1.53 2.33 3.19; Ga 41: 1.43 -3.62 0.34", "about_this_form": ["A wider search in r²SCAN has since found a lower form at this site and charge.", "In r²SCAN this form's highest filled level lies over the conduction edge or within 0.3 eV of it, so in a larger cell the band may take its electrons.", "Its H is bonded as at charge +1, and metals nearby trap the two further electrons. Except in Ga-rich films with no In, such forms nearly always lie over their site's form at +1 in HSE06, even with the Fermi level at the conduction edge."], "atoms": [{"line": "O 1s of atom 150", "is": "the most changed O within 4 Å", "neighbours_(and_how_many_O_each_metal_has)": "Ga at 1.89 Å (4 O), Zn at 2.00 Å (3 O), In at 2.10 Å (6 O)", "from_the_defect_Å": 3.55, "in_the_perfect_film": "Ga at 1.79 Å (4 O), Zn at 1.96 Å (4 O), In at 2.13 Å (5 O)", "moved_from_there_Å": 0.7, "initial-state_shift_in_r²SCAN_eV": -0.69, "of_which_the_change_from_the_perfect_film_eV": -0.52, "shift_with_the_hole_eV": {"r²SCAN": -1.08, "LAK": -1.15, "HSE06": -1.17}}, {"line": "Zn 2p of atom 65", "is": "the nearest metal to an H on metal", "neighbours": "O at 1.99, 2.00 and 2.17 Å; H at 1.73 Å; nearest metal Zn at 2.72 Å", "from_the_defect_Å": 1.73, "in_the_perfect_film": "O at 1.87, 1.96, 2.00 and 2.01 Å; nearest metal In at 3.08 Å", "moved_from_there_Å": 0.26, "initial-state_shift_in_r²SCAN_eV": 0.88, "of_which_the_change_from_the_perfect_film_eV": 0.88, "shift_with_the_hole_eV": {"r²SCAN": 0.25, "LAK": 0.2, "HSE06": 0.19}}, {"line": "Zn 2p of atom 67", "is": "a metal with a share of the trapped electrons", "neighbours": "O at 1.96, 2.10 and 2.49 Å; nearest metal Ga at 2.60 Å", "from_the_defect_Å": 2.11, "in_the_perfect_film": "O at 1.95, 1.98, 2.06, 2.09 and 2.29 Å; nearest metal Ga at 3.15 Å", "moved_from_there_Å": 1.13, "s_electrons_gained_in_r²SCAN": 0.12, "initial-state_shift_in_r²SCAN_eV": 0.97, "of_which_the_change_from_the_perfect_film_eV": 0.92, "shift_with_the_hole_eV": {"r²SCAN": 0.12, "LAK": 0.1, "HSE06": 0.03}}, {"line": "Ga 2p of atom 34", "is": "a metal with a share of the trapped electrons", "neighbours": "O at 1.89, 1.90, 1.95 and 2.19 Å; nearest metal Zn at 2.60 Å", "from_the_defect_Å": 3.64, "in_the_perfect_film": "O at 1.79, 1.82, 1.88 and 1.90 Å; nearest metal Zn at 3.07 Å", "moved_from_there_Å": 0.34, "s_electrons_gained_in_r²SCAN": 0.05, "initial-state_shift_in_r²SCAN_eV": -0.02, "of_which_the_change_from_the_perfect_film_eV": -0.29, "shift_with_the_hole_eV": {"r²SCAN": -0.67, "LAK": -0.68, "HSE06": -0.75}}], "other_atoms_within_4_Å": {"columns": "the atom (and its neighbours), its distance from the defect in Å, its initial-state shift in r²SCAN, and the change in that from the perfect film, in eV", "rows": ["In 7 (5 O and 1 H, was 6 O) 2.06 0.07 0.43", "In 20 (5 O and 1 H, was 6 O) 2.29 0.03 0.27", "O 148 (InGaZn2) 2.70 0.40 0.35", "O 139 (In3Ga) 2.72 0.39 0.37", "O 112 (InGa2, was InGa2Zn) 2.73 -0.07 -0.16", "O 155 (In3) 2.76 -0.43 0.17", "O 77 (In3Zn) 2.86 -0.13 -0.30", "O 122 (In2GaZn) 2.88 0.07 -0.01", "O 136 (In2GaZn) 2.93 -0.04 0.07", "O 157 (InGa2) 3.08 -0.16 0.07", "O 162 (In2Ga) 3.09 -0.71 0.09", "Ga 26 (4 O, was 5 O) 3.27 -0.30 -0.03", "In 5 (5 O) 3.36 -0.04 -0.05", "O 119 (In3Zn) 3.47 0.43 -0.22", "Ga 31 (4 O) 3.48 0.19 0.33", "O 123 (InZn3) 3.90 -0.07 -0.20", "Ga 41 (4 O) 3.91 -0.06 0.04"]}, "initial-state_shifts_in_r²SCAN_of_the_cell's_95_O": {"mean_change_from_the_perfect_film_of_the_12_within_4_Å_eV": -0.02, "greatest_eV": {"here": 0.93, "at_the_same_sites_in_the_perfect_film": 1.0}, "number_over_+0.8_eV": {"here": 3, "at_the_same_sites_in_the_perfect_film": 6}}, "rough_addition_to_the_shifts_beside_the_defect_if_it_were_alone,_with_no_background_or_free_carriers,_as_a_point_charge_in_the_film's_calculated_static_permittivity_eV": -0.21, "mean_seconds_for_one_hole_on_16_vCPUs,_with_the_last_two_starting_from_r²SCAN's_orbitals": {"the start in PBEsol": 262, "r²SCAN": 452, "LAK": 518, "HSE06": 2779}, "run_times": ["r²SCAN ground state, with core levels and field gradients, in VASP, 2 runs (168 atoms): 626 to 629 s each on 16 vCPUs (AMD EPYC, Intel Xeon).", "single points with a core hole in r²SCAN, then LAK, then HSE06, in VASP, 4 runs (168 atoms): 3,367 to 5,105 s each on 16 vCPUs (AMD EPYC, Intel Xeon).", "LAK ground state, with core levels and field gradients, in VASP (168 atoms): 1,035 s on 16 vCPUs (AMD EPYC).", "HSE06 ground state, with core levels and field gradients, in VASP (168 atoms): 2,877 s on 16 vCPUs (AMD EPYC)."]}